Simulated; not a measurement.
{"fragment": "C2", "formula": "C2", "covered_by": "O*, 16 in the cell, or 14.3 a nm²", "face": "Mo(110)", "about": "Part of a network of reactions for the thermal atomic layer deposition of Mo on itself. The slab was cut from the crystal at rev-vdW-DF2's lattice (a = 3.149 Å), and is 6.7 Å thick, with its lowest 50% of atoms held. In rev-vdW-DF2's tests of this slab with Cl, CO and an adatom, a finer k-mesh than the energies' moved an energy of adsorption by up to 0.03 eV (1.5%), a wider cell (where the site was the same) by 0.02 eV (0.8%), and more held layers by 0.02 eV (0.9%), where the percentages are of those energies' mean size. ", "method": "Plane-wave PAW DFT in our DFT code. rev-vdW-DF2 made the structures and vibrations, from starts that learned potentials proposed, and r²SCAN+rVV10, optB88-vdW and RPBE are single points on those structures. optB88-vdW is close kin to rev-vdW-DF2, so their agreement shows little. RPBE has no dispersion, so it binds large fragments too weakly, to the slab and to each other. A star marks what is adsorbed. Energies are electronic, with no zero-point energy unless they say so. PET-MAD ran with D3 dispersion. The slab is Mo64, with its lowest 32 atoms held, in a cell of 1.12 nm² by 22.5 Å, with a dipole correction. Its k-mesh is 2×2 shifted for structures and 3×3 for energies, which are extrapolated from a Gaussian smearing of 0.2 eV. Each energy had a search for lower electronic states. rev-vdW-DF2's also tested for a magnet, and the other methods have spin only where it found one. In a bond or a structure the slab's atoms are marked (s) and the layer's (l), and z is from the slab's highest atom under the layer alone. Atoms count as bonded within 1.22 times the sum of their covalent radii plus 0.1 Å, and hollows of different stacking aren't told apart. Wavenumbers are with the slab held still, so by the reduced mass the stretch of a bond to one of its atoms is too low, by up to about half where that atom is much the lighter. The layer is held still too, so the stretch of a heavy atom's bond to one of its light atoms can be several times too low. The layer's copies are spectators, and whatever the equation names is added to them. Every structure has that same count, which stay whole on the slab but are arranged anew, and its energy is taken against the layer alone, as its own search arranged it, which needn't be the lowest way. What is added can squeeze the spectators into the rest of a small cell, which can cost more than on a wide face at this coverage. Only a metal atom that is added, bare or in a complex, may bond to spectators, and not if one of its ligands is their like. Any other bond to one counts as another species, and so as another step. Whether such a layer would form, or last at a process's temperature, isn't tested here.", "the_layer_alone_in_rev-vdW-DF2": {"copies_by_their_bonds": {"O to 3 Mo": 16}}, "known_errors": ["Against 9 binding energies of H, O and small molecules on Ru, Rh and Ir, derived from measurements, the mean absolute error was 0.33 eV (29% of the mean size) in rev-vdW-DF2, 0.49 (43%) in r²SCAN+rVV10, 0.33 (29%) in optB88-vdW and 0.29 (25%) in RPBE. In rev-vdW-DF2, all of them were too strong. RPBE's error is mostly that of NH₃ and two alkanes, which it binds too weakly or not at all. In rev-vdW-DF2, 7 differences between them of over 0.2 eV (0.61 on average) were 25% off, and 100% had the right sign. So rev-vdW-DF2 missed our pass mark (0.2 eV and 25%, with differences under 50% off and 85% right in sign). Trends between faces are barely tested. No measured case had a halogen, a precursor or a large ligand, or was on Mo or a compound.", "No measured case had B, Si, P, a bare cluster or a C–C scission, and the error in an energy of formation grows with each atom.", "That check is of clean faces. Among spectators only two values were checked, water's binding among O on Ru and CO's barrier to burning among O on Rh (with 0.44 of a layer, against the measured 0.5), and the mean absolute error was 0.18 eV (20% of the mean size) in rev-vdW-DF2, 0.33 (37%) in r²SCAN+rVV10, 0.18 (21%) in optB88-vdW and 0.27 (30%) in RPBE. These are too few for a pass.", "A lower arrangement may exist. A fragment that is no step's reactant has seldom had such a start.", "Of 161 random states and tops on covered faces, a search twice as long from another seed found one lower by over 0.1 eV for 29 (18%), by 1.12 eV at most, and only a higher one for 25. It found one for 1 of the 2 that had none.", "In 14 random cases with no spin in the narrower cells, VASP's r²SCAN+rVV10 gave the saddles' heights over their two ends within 0.008 eV of this program's on average (1.0% of their mean size), and 0.04 eV at worst."], "search": "The learned potential PET-MAD relaxed 72 starts, and then 32 changes to the lowest. Some were set aside, as it bonded to a spectator (25 starts); two spectators came within bonding distance (21 starts); one of the slab's atoms left its site (6 starts); a spectator rose out of contact with the slab (6 starts). Another learned potential relaxed the lowest again. DFT relaxed 3 of the proposed structures.", "reaction": "2 CH4(g) → C2* + 4 H2(g)", "its_energy_eV": {"covered": {"rev-vdW-DF2": 4.65, "r²SCAN+rVV10": 5.25, "optB88-vdW": 4.6, "RPBE": 5.44, "range": "0.84 eV, 17% of their mean size (0.65 eV without RPBE)", "signs": "agree"}, "clean": {"rev-vdW-DF2": 1.6, "r²SCAN+rVV10": 1.78, "optB88-vdW": 1.64, "RPBE": 2.2}}, "rise_from_the_clean_face_eV": {"rev-vdW-DF2": 3.05, "r²SCAN+rVV10": 3.48, "optB88-vdW": 2.96, "RPBE": 3.23, "range": "0.52 eV, 16% of their mean size (0.52 eV without RPBE)", "signs": "agree"}, "in_rev-vdW-DF2": {"bonded": "C to 5 Mo; C to 6 Mo", "bonded_on_the_clean_face": "C to 3 Mo (×2)", "bonds_to_the_slab_Å": {"C1–Mo(s)": [2.05, 2.12, 2.13, 2.2, 2.28], "C2–Mo(s)": [2.12, 2.13, 2.21, 2.26, 2.26, 2.46]}, "own_bonds_Å": {"C1–C2": 1.55}, "bader_charge_e": -2.17, "bader_charges_e": {"C1": -1.09, "C2": -1.08}, "work_function_eV": {"the_layer_alone": 6.87, "with_it": 6.39}, "wavenumbers_cm-1": "413 488 537 606 673 810", "to_the_nearest_spectators_Å": ["C1–O(l) 2.80", "C1–O(l) 2.84", "C2–O(l) 2.92"], "structure_Å": "C1 0.00 0.00 -0.10; C2 0.17 1.36 -0.83; Mo(s) -0.24 -0.26 -2.27; Mo(s) -1.65 -1.56 0.13; Mo(s) -1.83 1.09 -0.12; Mo(s) 1.20 -1.74 -0.04; Mo(s) 0.93 0.93 1.48; Mo(s) 1.59 2.22 -2.15; Mo(s) -1.20 2.35 -2.33; Mo(s) -0.08 3.43 0.03; O(l) 2.51 -0.09 1.14; O(l) -0.28 -2.53 1.17; O(l) 1.29 2.82 1.44"}, "doubts": ["Some of these results are doubtful; see the notes after them."], "notes_on_the_results": {"doubts": ["C2*, with the layer, moves an atom of the slab by about 1.65 Å, so it doesn't simply lie on the face as that was cut.", "C2* has an atom of C sunk below the slab's outer ones. Sites under a face weren't sought, so another face's or fragment's may have been missed."]}, "run_times": ["a search for a fragment's layers with the learned potential PET-MAD (89 atoms): 1,288 s on 16 vCPUs (AMD EPYC).", "anneals by molecular dynamics, and relaxations with a learned potential, and not DFT (80 atoms): 117 s on one shared H100.", "relaxations with a learned potential, and not DFT, 2 runs (80 to 82 atoms): 1 to 2 s each on one shared H100.", "rev-vdW-DF2 relaxation of a slab in our DFT code, 6 runs (80 to 82 atoms): 32 to 361 s each on 16 vCPUs (AMD EPYC, Intel Xeon).", "rev-vdW-DF2 single point on a slab in our DFT code, with a search for lower electronic states, 3 runs (80 to 82 atoms): 21 to 398 s each on 16 vCPUs (AMD EPYC, Intel Xeon).", "a search for a fragment's poses with the learned potential PET-MAD (66 atoms): 63 s on 16 vCPUs (AMD EPYC).", "a search for a fragment's poses among spectators with the learned potential PET-MAD (82 atoms): 382 s on 16 vCPUs (Intel Xeon).", "r²SCAN+rVV10 single point on a slab in our DFT code, with a search for lower electronic states, 2 runs (80 to 82 atoms): 119 to 224 s each on 16 vCPUs (AMD EPYC).", "optB88-vdW single point on a slab in our DFT code, with a search for lower electronic states, 2 runs (80 to 82 atoms): 39 to 62 s each on 16 vCPUs (AMD EPYC).", "RPBE single point on a slab in our DFT code, with a search for lower electronic states, 2 runs (80 to 82 atoms): 28 to 67 s each on 16 vCPUs (AMD EPYC).", "rev-vdW-DF2 force constants of an adsorbate by finite differences in our DFT code (82 atoms): 175 s on 16 vCPUs (AMD EPYC)."]}